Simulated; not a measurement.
{"formula": "Er3Rh3Ga8", "space_group": "Immm", "property": "orbital make-up of the electronic states", "method": {"name": "r²SCAN, with Löwdin's projections of the states", "program": "our DFT code", "known_error": "In our tests on 61 crystals, our DFT code and VASP agreed within 0.05 eV on a centre and 1 point on a share nine times in ten, but another choice of orbitals often changes a share by 10 to 60% of itself, and typically moves a centre by 0.1 eV, or by 0.3 for an early metal's d and 0.7 for a metal's p."}, "notes": ["Our DFT code projects the states on free atoms' orbitals, made orthogonal by Löwdin's method, and our own script averages over energy, so counts and shares are approximate.", "A shell's centre is the mean energy of the middle 80% of its filled states, over all its element's atoms, and its marks are the means around their 10% and 90% points. Its count includes its share of the bonds, so a formally empty shell has one too.", "Energies are from the Fermi level, and states are counted down to −12 eV, or −17 for Er 5d, Ga 4s and Ga 4p. A shell may have gaps between its marks, so its centre is a mean and needn't be a level. Weight in a distant band can pull a mark far out, and the centre too.", "Densities of states are of both spins, and are converged to about 5%, except beside narrow peaks and in dips. Those at the Fermi level are averaged over about 0.1 eV, so beside a steep edge they take in its tail.", "The rest of the states lies in shells that aren't named, such as most elements' outer s, or in no orbital, as between the atoms. Most metals' empty p shells aren't projected on, so their neighbours' counts and shares take in part of that weight.", "The d shell of Er is wide enough to take in part of the neighbours' states, so its weight in the filled states and at the Fermi level can be too high.", "The remaining notes are on the crystal's structure and ground state.", "Er is calculated as trivalent, with its 4f electrons held in the core, so their moment and levels are left out. Its PAW file is pslibrary's, regenerated with an added f projector that was set by agreement with VASP."], "structure": {"cell": {"a": 4.141, "b": 9.682, "c": 12.225}, "sites": [["Er", "2a", 0, 0, 0], ["Er", "4i", 0, 0, 0.3313], ["Rh", "2d", 0.5, 0, 0.5], ["Rh", "4h", 0, 0.223, 0.5], ["Ga", "8l", 0, 0.2826, 0.1229], ["Ga", "8l", 0, 0.3701, 0.3293]], "relaxed_in": "r²SCAN", "starting_structure": "a calculated one from the Materials Project"}, "values": {"filled_shells": {"Er 5d": {"electrons_per_atom": 2.0, "centre_eV": -2.73, "lower_mark_eV": -7.3, "upper_mark_eV": -0.4}, "Rh 4d": {"electrons_per_atom": 8.4, "centre_eV": -2.65, "lower_mark_eV": -4.5, "upper_mark_eV": -1.1}, "Ga 4s": {"electrons_per_atom": 1.0, "centre_eV": -7.02, "lower_mark_eV": -9.8, "upper_mark_eV": -2.6}, "Ga 4p": {"electrons_per_atom": 2.2, "centre_eV": -3.4, "lower_mark_eV": -7.9, "upper_mark_eV": -0.7}}, "states_at_the_fermi_level_per_eV_per_atom": 0.51, "mean_states_per_eV_per_atom_in_ranges_from_the_fermi_level": {"−1.5 to 0 eV": 0.53, "−0.3 to 0 eV": 0.49, "0 to 0.3 eV": 0.41, "0 to 1.5 eV": 0.27}, "shares_at_the_fermi_level_percent": {"Ga 4p": 38, "Rh 4d": 29, "Er 5d": 24, "Ga 4s": 4, "the rest": 5}, "states_at_the_fermi_level_per_eV_per_atom_of_its_element": {"Er 5d": 0.57, "Rh 4d": 0.68, "Ga 4s": 0.031, "Ga 4p": 0.34}}, "ground_state": {"method": "r²SCAN", "program": "our DFT code", "energy_above_hull_meV_per_atom": 39, "magnetic_order_without_4f_moments": "none"}, "notes_on_the_results": {"notes": ["Within 1.5 eV of the Fermi level the density of states, per eV and atom and averaged over about 0.1 eV, is highest (0.87) at the lower end of that range. Within 1.5 eV of the Fermi level it is lowest (0.13) at the upper end of that range."]}, "run_times": {"this_property": ["Our DFT code, r²SCAN single point with density of states (14 atoms, 9×9×9 k-mesh, 17×17×17 k-mesh for the density of states): 2.4 min on 16 vCPUs (AMD EPYC)."]}}